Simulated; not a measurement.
{"formula": "CaPt2B2C", "space_group": "I4/mmm", "property": "Bader charges", "method": {"name": "r²SCAN, with Bader's analysis of the density", "program": "our DFT code", "known_error": "In our tests on over 100 crystals, our DFT code's and VASP's mean charges of an element differed by 0.01 e in the median, and by about 0.3 e at most, in perchlorates, where our DFT code's match a calculation with all the electrons."}, "notes": ["A Bader charge is not an oxidation state: in a salt it's usually smaller, and in an alloy it also counts how the atoms share the space.", "Our own script averages the atoms' charges, and gives any maximum of the density on a bond between two like atoms of a non-metal or metalloid to those atoms.", "Electrons between the atoms, as in an electride, count as an atom's unless the density has a maximum there.", "The values leave out spin–orbit coupling."], "values": {"mean_charges_e": {"Ca": 1.49, "Pt": -0.57, "B": 1.04, "C": -2.43}, "mean_basin_volumes_Å3": {"Ca": 12.4, "Pt": 19.0, "B": 5.0, "C": 17.2}}, "structure": {"cell": {"a": 3.824, "c": 10.606}, "sites": [["Ca", "2a", 0, 0, 0], ["Pt", "4d", 0, 0.5, 0.25], ["B", "4e", 0, 0, 0.362], ["C", "2b", 0, 0, 0.5]], "relaxed_in": "r²SCAN", "starting_structure": "a calculated one from the Alexandria database"}, "ground_state": {"method": "r²SCAN", "program": "our DFT code", "energy_above_hull_meV_per_atom": 24, "magnetic_order": "none"}, "run_times": {"this_property": ["Our DFT code, r²SCAN single point with Bader charges (6 atoms, 1,125 k-points): 11 s on 4 vCPUs (AMD EPYC)."]}}